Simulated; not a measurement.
{"formula": "GeSe", "space_group": "Fm-3m", "property": "orbital make-up of the electronic states", "method": {"name": "r²SCAN, with Löwdin's projections of the states", "program": "our DFT code", "known_error": "In our tests on 61 crystals, our DFT code and VASP agreed within 0.05 eV on a centre and 1 point on a share nine times in ten, but another choice of orbitals often changes a share by 10 to 60% of itself, and typically moves a centre by 0.1 eV, or by 0.3 for an early metal's d and 0.7 for a metal's p."}, "notes": ["Our DFT code projects the states on free atoms' orbitals, made orthogonal by Löwdin's method, and our own script averages over energy, so counts and shares are approximate.", "A shell's centre is the mean energy of the middle 80% of its filled states, over all its element's atoms, and its marks are the means around their 10% and 90% points. Its count includes its share of the bonds, so a formally empty shell has one too.", "Energies are from the Fermi level, and states are counted down to −17 eV. A shell may have gaps between its marks, so its centre is a mean and needn't be a level. Weight in a distant band can pull a mark far out, and the centre too.", "Densities of states are of both spins, and are converged to about 5%, except beside narrow peaks and in dips. Those at the Fermi level are averaged over about 0.1 eV, so beside a steep edge they take in its tail.", "The rest of the states lies in shells that aren't named, such as most elements' outer s, or in no orbital, as between the atoms.", "These states are calculated without spin–orbit coupling, which would split Se 4p.", "The remaining notes are on the crystal's structure and ground state.", "A real form can lie above another if it is made at high pressure or temperature. DFT can also misrank two forms, as r²SCAN puts rutile above anatase, and hcp Co above bcc."], "caution": "The crystal's structure or ground state is in some doubt; see the notes after the results.", "structure": {"cell": {"a": 5.619}, "sites": [["Ge", "4a", 0, 0, 0], ["Se", "4b", 0.5, 0.5, 0.5]], "relaxed_in": "r²SCAN", "starting_structure": "a calculated one from the Materials Project"}, "values": {"filled_shells": {"Ge 4s": {"electrons_per_atom": 1.9, "centre_eV": -7.79, "lower_mark_eV": -11.2, "upper_mark_eV": -1.7}, "Ge 4p": {"electrons_per_atom": 1.9, "centre_eV": null, "lower_mark_eV": null, "upper_mark_eV": -2.0}, "Se 4p": {"electrons_per_atom": 4.3, "centre_eV": -3.96, "lower_mark_eV": -8.1, "upper_mark_eV": -1.6}}, "states_at_the_fermi_level_per_eV_per_atom": 0.003, "mean_states_per_eV_per_atom_in_ranges_from_the_fermi_level": {"−1.5 to 0 eV": 0.23, "−0.3 to 0 eV": 0.001, "0 to 0.3 eV": 0.032, "0 to 1.5 eV": 0.46}, "shares_at_the_fermi_level_percent": {"Ge 4p": 51, "Se 4p": 20, "Ge 4s": 11, "the rest": 18}, "states_at_the_fermi_level_per_eV_per_atom_of_its_element": {"Ge 4s": 0.001, "Ge 4p": 0.003, "Se 4p": 0.001}}, "ground_state": {"method": "r²SCAN", "program": "our DFT code", "energy_above_hull_meV_per_atom": 100, "magnetic_order": "none"}, "notes_on_the_results": {"notes": ["Part of Ge 4p lies far down, among the s bands, which pull its lower mark down to −13.5 eV, and can pull its centre too, which comes out at −5.09 eV, so neither is given as a value.", "Within 1.5 eV of the Fermi level the density of states, per eV and atom and averaged over about 0.1 eV, is highest (0.80) at +0.90 eV. Unaveraged, it is under 0.002, as in a gap or a very light band, from about −0.23 to +0.07 eV.", "The remaining notes are on the crystal's structure and ground state.", "Another structure of this formula, one from Alexandria in space group R-3m, whose strongest bonds, judged by their lengths, form layers, lies 97 meV per atom below the crystal.", "The ground state's bands, in r²SCAN, touch or overlap only slightly, and that functional can close a real gap."]}, "run_times": {"this_property": ["Our DFT code, r²SCAN single point with density of states (2 atoms, 9×9×9 k-mesh, 20×20×20 k-mesh for the density of states): 3 s on 4 vCPUs (AMD EPYC)."]}}